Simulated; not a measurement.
{"formula": "BaLaIr", "space_group": "R-3m", "property": "electric field gradients and quadrupole couplings", "method": {"name": "r²SCAN+rVV10", "program": "dft", "known_error": "These runs use's own PAW data, which differ from the ground state's."}, "notes": ["The gradients are for atoms at rest. Vzz is the tensor's principal value of largest size. A coupling is the size of eQVzz/h, for the isotope's tabulated quadrupole moment Q (Stone, IAEA, INDC(NDS)-0833, 2021).", "Spin–orbit coupling is left out, which can move the gradients at and beside Ir. In our tests it moved some heavy elements' by next to nothing, and Bi's in Bi₂Se₃ by over half."], "caution": "Some of these results are doubtful; see the notes after them.", "structure": {"cell": {"a": 4.309, "c": 42.225}, "sites": [["Ba", "6c", 0, 0, 0.2161], ["La", "6c", 0, 0, 0.3757], ["Ir", "6c", 0, 0, 0.0736]], "relaxed_in": "r²SCAN+rVV10", "starting_structure": "a calculated one from the Alexandria database"}, "values": {"sites": {"Ba": {"Vzz_1e21_V_per_m2": -0.57, "asymmetry": 0.0, "isotope": "137Ba", "quadrupole_coupling_size_MHz": 3.27, "highest_NQR_line_MHz": 1.64}, "La": {"Vzz_1e21_V_per_m2": 4.86, "asymmetry": 0.0, "isotope": "139La", "quadrupole_coupling_size_MHz": 24.2, "highest_NQR_line_MHz": 5.18}, "Ir": {"Vzz_1e21_V_per_m2": -4.88, "asymmetry": 0.0, "Vzz_axis": "along c", "isotope": "191Ir", "quadrupole_coupling_size_MHz": 96.3, "highest_NQR_line_MHz": 48.1}}}, "ground_state": {"method": "r²SCAN+rVV10", "program": "dft", "energy_above_hull_meV_per_atom": 109, "magnetic_order": "none"}, "notes_on_the_results": {"notes": ["By Löwdin's projections in the DFT code, Ir's d orbitals hold 8.23 electrons, and dxy + dx²−y² − (dxz + dyz)/2 − dz² is −0.03, with z along the axis of Vzz. These counts move charge from anions to cations, so they compare only between sites with like neighbours, and to about 0.03 electron. A positive imbalance makes Vzz more positive, but uneven p orbitals, which aren't counted, often outweigh it.", "The gradient at Ir is less sure than the known error says.", "At Ba and La, a coarser mesh of k-points may change the gradient by up to a quarter, or by 0.04 × 10²¹ V/m² where it is small."]}, "run_times": {"this_property": ["r²SCAN+rVV10 single point with electric field gradients (6 atoms, 2,000 k-points): 52 s on 4 vCPUs (Intel Xeon).", "r²SCAN+rVV10 single point with electric field gradients on a coarser k-mesh as a check (6 atoms, 1,024 k-points): 37 s on 4 vCPUs (Intel Xeon).", "r²SCAN+rVV10 single point (6 atoms, 432 k-points): 42 s on 4 vCPUs (Intel Xeon).", "Together these used 8.7 vCPU-minutes."]}}